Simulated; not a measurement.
{"formula": "SrMoO4", "space_group": "P2_1/c", "property": "Bader charges", "method": {"name": "r²SCAN, with Bader's analysis of the density", "program": "our DFT code", "known_error": "In our tests on over 100 crystals, our DFT code's and VASP's mean charges of an element differed by 0.01 e in the median, and by about 0.3 e at most, in perchlorates, where our DFT code's match a calculation with all the electrons."}, "notes": ["A Bader charge is not an oxidation state: in a salt it's usually smaller, and in an alloy it also counts how the atoms share the space.", "Our own script averages the atoms' charges, and gives any maximum of the density on a bond between two like atoms of a non-metal or metalloid to those atoms.", "The remaining notes are on the crystal's structure and ground state.", "In a wide-gap oxide of Ti, V, Nb, Ta, Mo or W, the gap in r²SCAN is typically 0 to 15% below the measured edge of absorption, by our tests."], "values": {"mean_charges_e": {"Sr": 1.7, "Mo": 2.69, "O": -1.1}, "mean_basin_volumes_Å3": {"Sr": 16.8, "Mo": 10.9, "O": 16.4}}, "structure": {"cell": {"a": 7.088, "b": 7.521, "c": 8.726, "beta": 126.66}, "sites": [["Sr", "4e", 0.1727, 0.1522, 0.2731], ["Mo", "4e", 0.3152, 0.6653, 0.1965], ["O", "4e", 0.1239, 0.6498, 0.6116], ["O", "4e", 0.1845, 0.0025, 0.7486], ["O", "4e", 0.3373, 0.6043, 0.0128], ["O", "4e", 0.392, 0.2188, 0.113]], "relaxed_in": "r²SCAN", "starting_structure": "a guess, made by putting other elements into another crystal's structure, and relaxing or resizing it with learned potentials"}, "ground_state": {"method": "r²SCAN", "program": "our DFT code", "energy_above_hull_meV_per_atom": 53, "magnetic_order": "none"}, "notes_on_the_results": {"notes": ["The remaining notes are on the crystal's structure and ground state.", "The crystal lies 53 meV per atom above another structure of this formula, one from the Materials Project in space group I4_1/a."]}, "run_times": {"this_property": ["Our DFT code, r²SCAN single point with Bader charges (24 atoms, 120 k-points): 8 s on 16 vCPUs (AMD EPYC)."]}}